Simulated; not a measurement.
{"formula": "U3Fe2C5", "space_group": "I4/mmm", "property": "phonon-limited electrical resistivity", "method": {"name": "An attempt at harmonic phonons and their coupling to the electrons by linear response in r²SCAN, without spin–orbit coupling, and then at the Boltzmann equation, whose result our own script scales to the converged plasma energy", "program": "dft", "known_error": "In our tests it gave 0.35 to 1.6 times the measured resistivities of 37 compounds, and typically 0.85 times, but no crystal in those tests has f electrons among its bands. None of those had U or a heavier element."}, "notes": ["The DFT code relaxed the crystal again in r²SCAN, where its volume is 4.9% smaller, its cell's proportions change by 6% and its atoms move by up to 0.21 Å. Linear response gave its harmonic phonons and their coupling to the electrons, on a mesh that stands for a supercell 16 Å wide. The electrons' smearing of 0.4 eV, with which the phonons were calculated, can hide a weak charge-density wave. For the sums over the Fermi surface, the phonons and their coupling were interpolated onto a much denser mesh.", "The remaining notes are on the crystal's structure and ground state.", "r²SCAN puts the magnetic metals Cr, Fe and Co too low in energy beside many of their compounds, so one that has been made can seem unstable, most of all where that element is among its competing phases.", "A partly filled 5f shell has several states in r²SCAN, and a calculation can end in one that is up to 0.1 eV per atom above the lowest, with another gap and another ranking of the magnetic orders. In our tests, r²SCAN's volumes for metals with moments on uranium ran from 4% too small to 7% too large. In our tests against measurement, r²SCAN bound uranium's carbides too weakly, by 0.05 to 0.3 eV per atom, and most where they have least carbon.", "DFT can miss strong correlation in the 5f bands of uranium, so the real states at the Fermi level may be quite different.", "r²SCAN can give a metal moments that are too large, or that the real one lacks, and can choose the wrong order."], "caution": "Some of these results are doubtful; see the notes after them.", "values": {"resistivity_300K_microohm_cm": null}, "structure": {"cell": {"a": 3.49, "c": 20.432}, "sites": [["U", "2a", 0, 0, 0], ["U", "4e", 0, 0, 0.3716], ["Fe", "4d", 0, 0.5, 0.25], ["C", "2b", 0, 0, 0.5], ["C", "4e", 0, 0, 0.1143], ["C", "4e", 0, 0, 0.1855]], "relaxed_in": "r²SCAN", "starting_structure": "a calculated one from the Open Quantum Materials Database"}, "ground_state": {"method": "r²SCAN", "program": "dft", "energy_above_hull_meV_per_atom": 43, "magnetic_order": "ferrimagnetic", "kind_of_order_is_decided_in_this_method": false}, "notes_on_the_results": {"notes": ["No value is given. The ground state has moments, which a run in PBEsol didn't keep, and this calculation is of the crystal without them.", "The run's numbers follow all the same. They may be far off.", "By the Boltzmann equation, phonons give a perfect crystal 57.8 μΩ cm at 300 K, as the inverse of its mean conductivity. It is 43.4 in the plane of a and b, and 170 along c.", "Carriers, in r²SCAN: a plasma energy of 2.25 eV, 1.11 states per eV per atom at the Fermi level, and a root mean square speed of 0.14 × 10⁶ m/s. The plasma energy is a root mean square over directions. It is 2.58 in the plane of a and b, and 1.36 along c. The density of states is averaged over much less than 0.1 eV, and a mean over that range differs from it.", "Scattering: λ = 0.30, and λ_tr = 0.35 with each collision counted by how much it turns the current. Half of λ_tr comes from phonons under 22.2 meV. The lifetime, by Drude's formula, is 16.7 fs.", "In μΩ cm, the resistivity is 1207 λ_tr over the square of the plasma energy in eV, times 0.86 for how fully 300 K excites the phonons, and times 0.80 for the rest: the current favours the states that scatter least, and the bands change within kT of the Fermi level. With only the temperature and the phonons' excitation changed, as in Ziman's formula, it rises by 0.417% per K at 300 K, and falls to 6.87 μΩ cm at 77 K, where that formula errs high. Half of the resistivity at 77 K comes from phonons under 13.7 meV.", "The mean free path, weighted by the current, is 3.54 nm. A square wire 8 nm wide along a, the best of three directions at right angles, would have 56.9 μΩ cm, if its walls scatter every electron diffusely. Wires in other directions may differ: in our two tests on cubic metals, they gave up to 7% more in NiAl, and about twice as much in ReO₃.", "By Drude's formula, the resistivity is scaled from the plasma energy on the Fermi surface's mesh to the converged one. The mean free path isn't scaled, and its change with the mesh isn't given. With an eighth of the points on the mesh for the Fermi surface, the resistivity comes out 2% lower, and changes by up to 2% along single directions, and the wire's differs by 1%. The full mesh's density of states is within 3% of the converged one. The phonons' own mesh wasn't refined. The phonons were calculated directly at none of the wavevectors that would double the primitive cell, so an instability there could be missed.", "Spin fluctuations are left out, and if they are strong here they would add to the resistivity. r²SCAN treats the f electrons of U as ordinary band electrons, which is wrong where they are nearly localised. Their repulsion, which is left out, makes them heavier and scatters the carriers, so the real resistivity may be several times higher. Spin–orbit coupling is left out, which may matter with U.", "The remaining notes are on the crystal's structure and ground state.", "The ground state's moments on uranium are the spins alone, without the orbital moments that spin–orbit coupling brings. The real moments on uranium, and their order, may be quite different, and in many such metals they vanish.", "The magnetic order is undecided, since the lowest states are too close to rank with confidence."]}, "run_times": {"this_property": ["r²SCAN single point, 2 runs (10 atoms): 8 s (100 k-points) and 41 s (800 k-points) on 4 vCPUs (Intel Xeon).", "r²SCAN relaxation (10 atoms, 324 k-points, 9 steps): 5.5 min on 4 vCPUs (Intel Xeon).", "r²SCAN DFPT electron–phonon coupling with its ground state, Boltzmann resistivity and Eliashberg equations (10 atoms, 200 k-points, 25-point q-mesh, 5,400-point fine k- and q-mesh): 55 min on 60 vCPUs (Intel Xeon).", "Together these used 55 vCPU-hours."]}}